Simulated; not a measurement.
{"material": "amorphous Si₇₈B₂₂ oxynitride with 16% N", "nominal_atomic_percent": {"B": 8.0, "N": 10.18, "O": 53.45, "Si": 28.36}, "how_its_cells_were_made": "The learned potential PET-MAD-S 1.6 cooled 6 melts of about 99 atoms (starting temperature 4000 to 4500 K) at 110 to 120 K/ps, with its pressure corrected to DFT's, to 45% of their starting temperature, and then to 300 K in a few ps. VASP, in r²SCAN+rVV10 without spin, then relaxed each glass's atoms and volume at 0 K. Springs kept the hot anions from pairing. So fast a quench leaves more disorder than a real glass has, and the composition may really crystallise or unmix.", "caution": "Some of these results are doubtful; see the notes after them.", "cell": "Number 2 of 6. One cell's values scatter about the glass's.", "atoms_in_the_cell": {"B": 8, "N": 10, "O": 53, "Si": 28}, "structure": {"method": "A learned potential's quench, last relaxed in r²SCAN+rVV10 by our DFT code.", "cubic_cell_side_angstrom": 10.922, "positions_angstrom": {"B": [[2.75, 8.59, 1.87], [9.35, 0.18, 0.04], [2.4, 0.78, 2.76], [1.45, 1.96, 0.63], [2.04, 1.24, 5.37], [2.29, 0.31, 8.59], [6.87, 5.15, 6.5], [5.45, 3.53, 10.42]], "N": [[1.28, 2.9, 10.7], [1.99, 5.67, 4.11], [4.14, 8.91, 1.66], [10.79, 7.79, 4.08], [0.82, 1.93, 5.84], [1.73, 0.9, 3.99], [1.54, 0.92, 1.53], [5.69, 4.14, 0.86], [4.64, 5.83, 3.2], [9.6, 10.28, 5.0]], "O": [[6.54, 7.69, 1.46], [5.18, 8.24, 10.15], [7.41, 2.28, 1.65], [1.13, 0.9, 8.25], [4.3, 6.08, 7.62], [8.8, 0.87, 9.94], [3.49, 3.42, 4.57], [2.45, 7.65, 2.86], [3.71, 0.43, 2.7], [9.74, 6.86, 0.21], [0.3, 9.36, 7.06], [10.63, 10.58, 10.9], [5.93, 5.08, 5.49], [5.7, 10.59, 9.11], [0.1, 5.71, 2.16], [8.64, 4.48, 1.06], [5.64, 2.27, 5.88], [3.1, 4.15, 2.03], [4.81, 8.63, 7.52], [8.42, 8.95, 3.04], [3.84, 3.57, 7.23], [5.32, 4.36, 9.34], [6.79, 7.1, 4.06], [2.81, 4.77, 9.41], [9.21, 6.62, 8.62], [7.26, 1.67, 8.0], [9.85, 1.75, 3.7], [1.73, 9.16, 1.18], [0.5, 7.91, 9.3], [2.3, 7.72, 7.38], [1.04, 3.56, 8.03], [0.99, 3.35, 3.42], [8.89, 8.22, 6.58], [8.64, 0.04, 1.17], [10.71, 10.08, 2.61], [3.95, 0.18, 0.1], [3.43, 1.06, 8.74], [6.07, 10.85, 1.55], [7.14, 6.34, 7.05], [2.27, 9.88, 8.8], [3.88, 7.42, 5.31], [8.22, 1.76, 5.66], [9.82, 2.15, 7.86], [7.23, 8.44, 8.6], [8.98, 10.59, 7.64], [7.45, 3.99, 6.9], [0.28, 5.29, 9.8], [5.4, 2.17, 10.22], [8.63, 6.5, 2.52], [7.56, 0.52, 3.54], [4.2, 6.38, 0.71], [3.25, 1.26, 5.97], [6.96, 4.49, 3.16]], "Si": [[4.42, 5.06, 1.64], [7.56, 7.65, 2.74], [3.36, 6.69, 3.96], [9.55, 5.81, 1.43], [3.83, 7.47, 6.96], [8.12, 7.41, 7.73], [4.08, 2.67, 5.92], [4.69, 0.79, 9.73], [9.7, 9.62, 6.57], [7.09, 2.44, 6.58], [0.72, 6.62, 3.38], [10.43, 6.68, 9.67], [8.8, 0.8, 4.52], [2.41, 4.11, 3.54], [0.63, 10.37, 1.3], [4.04, 4.69, 8.38], [9.93, 9.14, 3.69], [5.72, 8.99, 8.83], [7.22, 3.87, 1.67], [0.47, 2.17, 7.49], [8.73, 1.07, 8.35], [1.3, 8.73, 8.15], [0.43, 2.03, 4.17], [6.13, 5.62, 4.0], [4.5, 10.58, 1.51], [1.34, 4.09, 9.54], [7.41, 0.71, 1.96], [5.07, 7.77, 0.76]]}}, "density": {"method": "The volume that VASP's r²SCAN+rVV10 gave after the learned potential's quench.", "known_error": "It was 4% from the measured density (root mean square) in 45 oxide glasses and dense films.", "g_per_cm3": 2.37}, "thermal_conductivity": {"method": "Calculated by the harmonic theory of Allen and Feldman, in r²SCAN+rVV10 without spin, by our plane-wave PAW DFT code. That relaxed the cell's atoms again at its volume, to 0.003 eV/Å, and found its force constants by perturbation theory, at 500 eV and Γ. They were interpolated to 4×4×4 wavevectors, with the long-ranged forces of the Born charges. A mode's diffusivity sums its couplings to the others by the heat flux, and we gave that sum's delta function a Gaussian's standard deviation of 1.7 meV, which is four spacings of the lower half of the modes. The modes have Bose–Einstein statistics, and the structure is frozen at every temperature. Anharmonicity, the long free paths of sound waves, any electrons' heat and a film's interfaces are left out.", "known_error": "It usually reads low, and it failed its check on films. For about 55 bulk oxide glasses at room temperature, it gave a median 0.8 of the measured value, and 0.65 to 1.1 for eight in ten. About a quarter of those were measured as diffusivities, which we multiplied by our own heat capacities. For 19 oxide and nitride films the median was 0.8 too, but that range was 0.5 to 1.6, and it predicted the changes between one laboratory's films no better than assuming none. In–Zn and In–Ga–Zn oxides read 0.45 to 0.75, and no oxide of Hf or Zr could be checked. Other temperatures are nearly unchecked, and the cold values can be much lower still, as Si₃N₄'s was at 100 K.", "at_300_k_w_per_m_k": 1.01, "along_x_y_and_z_at_300_k_w_per_m_k": [1.11, 1.01, 0.912], "by_temperature_w_per_m_k": {"100 K": 0.47, "150 K": 0.675, "200 K": 0.822, "250 K": 0.93, "300 K": 1.01, "400 K": 1.12, "500 K": 1.19, "600 K": 1.24}}, "dielectric_response": {"method": "Perturbation theory in r²SCAN+rVV10 by our DFT code, on a shifted 2×2×2 mesh, with the ions' part from the harmonic modes at Γ. One soft mode can dominate that part in a cell.", "known_error": "These weren't themselves checked against measurements. In 356 oxide cells both constants were a median 2% above those of a method in VASP, whose static constant erred by about 25% against measured oxides. That one was 1.6 to 1.8 times too high for five of nine films with much La or Zr, and only 0.4 to 0.6 of the four highest measured constants, those of Nb₂O₅, SrTa₂O₆, LaLuO₃ and a bismuth borate.", "electronic_dielectric_constant": 2.45, "static_dielectric_constant": 4.61, "mean_born_charges_e": {"B": 2.12, "N": -1.97, "O": -1.7, "Si": 3.31}}, "notes_on_the_results": {"caution": ["In this cell, as last relaxed in r²SCAN+rVV10 by our DFT code, boron has only two neighbours within 2 Å at 1 of 8 sites. The learned potential's fast quench often leaves such atoms, which a real glass needn't have. In r²SCAN+rVV10, cells with them typically have a harmonic mode at 1,800 to 2,100 cm⁻¹, which cells without them lack."]}, "run_times": ["r²SCAN+rVV10 relaxation, perturbation theory with a field and Allen–Feldman sums in our DFT code (99 atoms): 251 s on 16 vCPUs (AMD EPYC)."]}